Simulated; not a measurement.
{"formula": "Cs3Bi2Br9", "space_group": "P-3m1", "property": "point defect", "of": {"defect": "Bi on Cs's site", "site": ["Cs", "2d", "1/3", "2/3", 0.336]}, "method": {"name": "r²SCAN+rVV10 supercell at one k-point, searched from several starting structures in PBEsol, corrected for its size, and set against HSE06's band edges", "program": "VASP 6.6.1, with our DFT code for the band edges and the permittivity, and pydefect 0.10.1 for the correction"}, "notes": ["Only the nearest neighbours are listed, so longer bonds may be left out.", "The remaining notes are on the crystal's structure and ground state.", "Without spin–orbit coupling, the gap in r²SCAN+rVV10 of a compound of Pb, Bi or Po can be far wider than the real one, as it is in PbTe and Bi₂Te₃.", "With spin–orbit coupling a gap in r²SCAN+rVV10 is usually too narrow, so it needn't be nearer the real one than the gap without."], "caution": "Some of these results are doubtful; see the notes after them.", "structure": {"cell": {"a": 7.896, "c": 9.798}, "sites": [["Cs", "1a", 0, 0, 0], ["Cs", "2d", "1/3", "2/3", 0.336], ["Bi", "2d", "1/3", "2/3", 0.8068], ["Br", "3e", 0.5, 0, 0], ["Br", "6i", 0.1638, 0.8362, 0.6593]], "relaxed_in": "r²SCAN+rVV10", "starting_structure": "a measured one from the Crystallography Open Database"}, "values": {"stable_charges": null, "transition_levels": null, "formation_energy_with_fermi_level_at_valence_band_top_eV": null, "formation_energy_with_fermi_level_in_mid_gap_eV": null}, "ground_state": {"method": "r²SCAN+rVV10", "program": "our DFT code", "energy_above_hull_meV_per_atom": 0, "magnetic_order": "none"}, "notes_on_the_results": {"notes": ["Charges from +4 to −2 were calculated, in a supercell of 56 atoms whose images lie 9.8 Å apart. There, at one mean-value k-point, away from Γ, VASP relaxed 26 defect structures with PBEsol, and then, with r²SCAN+rVV10, the best at each charge that the defect held. A relaxation stops, often at its first step in the second functional, once it is predicted to gain under 4 meV more in the first or 8 meV in the second, and that gain is counted. One that runs out of steps may have up to 50 meV left. The size correction (after Kumagai and Oba) uses a static permittivity taken as 9.5 to 9.7 by axis. In our DFT code's perturbation theory with r²SCAN a polar vibration is too near zero in frequency to fix the permittivity, and that vibration is taken as real and very soft. Of two sites it is on the one that is lowest at a charge of +4, by 0.12 eV in PBEsol. Its other charges were started only there, and on another site its levels may differ.", "The band edges are HSE06's, by our DFT code, 3.1 eV apart. Aligned by the mean electrostatic potential, HSE06's valence-band top lies 0.24 eV below r²SCAN+rVV10's, and its conduction-band bottom 0.14 eV above r²SCAN+rVV10's, whose gap is 2.75 eV with the supercell's settings. These values leave out spin–orbit coupling, which narrows the ground state's gap by 0.85 eV. Unless it is said below, a deep level stays put while those edges move, so its depth changes by that edge's shift.", "The defect's levels aren't settled, since at a charge of −1 and −2 the whole cell rearranged. Started from the same rearrangement, the perfect supercell gains nothing that matters in PBEsol, so the rearrangement is the defect's own, and reaches too far for this cell.", "The study goes on without counting those runs of the defect, so none of the numbers below is settled. That leaves no calculated state at a charge of −1 and −2, though one there may be stable. It may lie far lower, so any formation energy below may be far too high, and any charge beyond those that were calculated is a guess. As the Fermi level rises through the gap, the defect's charge goes from +2 to +1, then 0. (+2/+1) lies 1.46 eV above the valence-band top and 1.67 eV below the conduction-band bottom. (+1/0) lies 1.94 eV above the valence-band top and 1.19 eV below the conduction-band bottom.", "At a charge of +2, it has 8 Br at 2.76 to 4.07 Å and 2 Bi at 4.06 to 4.26 Å, where Cs had 12 Br at 3.93 to 4.00 Å and 4 Bi at 4.61 to 4.77 Å (of which 2 Bi are now 4.95 to 6.00 Å away and 4 Br are now 5.39 to 5.51 Å away), and lies 1.4 Å off the site, and 4 Br atoms have moved 1.0 to 1.4 Å towards the defect's site. At a charge of +1, with one unpaired electron and 84% of the atoms' spin on one Bi, it has 8 Br at 2.84 to 4.14 Å and 2 Bi at 4.03 to 4.38 Å, where Cs had 12 Br at 3.93 to 4.00 Å and 4 Bi at 4.61 to 4.77 Å (of which 2 Bi are now 5.32 to 5.67 Å away and 4 Br are now 4.98 to 5.78 Å away), and lies 1.3 Å off the site, and 4 Br atoms have moved 0.9 to 1.1 Å off their sites. At a charge of 0, it has 6 Br at 2.76 to 4.05 Å and 2 Bi at 3.10 to 4.46 Å, where Cs had 12 Br at 3.93 to 4.00 Å and 4 Bi at 4.61 to 4.77 Å (of which 2 Bi are now 5.50 to 5.88 Å away and 6 Br are now 4.16 to 5.62 Å away), and lies 1.6 Å off the site, and 2 Br atoms have moved 1.0 to 1.1 Å off their sites.", "Formation energy, not settled: 1.38 eV with the Fermi level in mid-gap (−1.64 eV at the valence-band top and 1.76 eV at the conduction-band bottom), under the conditions of growth that favour the defect most, with chemical potentials, counted from the elements at 0 K, of 0.00 eV for Bi and −3.37 eV for Cs, in equilibrium with elemental Bi and solid CsBi₂Br₇ from the Materials Project. Under the conditions that favour it least, it costs 0.58 eV more. Where the energy is below zero, the defect would form until it had moved the Fermi level.", "At a charge of +2 the defect can capture an electron from the conduction-band bottom, which frees 1.67 eV. Its luminescence isn't settled, since its levels aren't, so these numbers are only for information. The atoms then rearrange, by 52.7 amu^½ Å in mass-weighted distance, and give 1.07 eV to phonons, so the emission peaks at 0.60 eV. Of that relaxation, 0.19 eV is the correction for the cell's size, mostly for the ions' polarisation beyond it. The motion and its forces are only those within the cell. An atom moves by 1.5 Å or more, so that distance is too long if a like site lies nearer. By the forces that set off that motion, the phonons' mean energy is 10 meV, and so the Huang–Rhys factor is 112. That makes the band 0.24 eV wide at half its height in the cold, and 0.56 eV at 300 K. The two states' parabolas cross 0.08 eV up, which is the classical barrier to capture without light. Any error in HSE06's gap passes into these energies.", "At a charge of +1, 0, −1 and −2 at least one starting structure didn't settle, or rearranged the whole cell, and is left out.", "These further numbers aren't settled. States at a charge of −1 and −2 aren't counted, since the whole cell rearranged. If they are counted, then by r²SCAN+rVV10's own states, at +2, +1, 0, −1 and −2, (0/−2) lies 0.87 eV below the conduction-band bottom, and the uncounted state at a charge of −1 misses being stable by 0.44 eV.", "Another form of this crystal is 4 meV per atom lower, so this one may be unstable to a distortion that this supercell can't hold."], "on_the_method": {"known_error": "This sort of defect wasn't checked systematically, but donors' levels deeper than 0.1 eV were 0.4 eV from measured ones on average, and anion vacancies' 0.6 eV; formation energies were 0.5 eV off for Schottky and Frenkel pairs, nearly all in halides, and a like calculation of neutral oxygen vacancies was 0.8 eV off."}}, "run_times": {"this_property": ["Our DFT code, r²SCAN single point, 2 runs (14 atoms): 8 s (18 k-points) and 23 s (100 k-points) on 4 vCPUs (AMD EPYC).", "Our DFT code, r²SCAN single point with band energies (14 atoms, 18 k-points, bands at 45 k-points): 11 s on 16 vCPUs (AMD EPYC).", "Our DFT code, r²SCAN single point with band energies (14 atoms, 18 k-points, bands at 15 k-points): 18 s on 4 vCPUs (AMD EPYC).", "Our DFT code, HSE06 single point with band energies (14 atoms, 18 k-points, bands at 2 k-points): 85 s on 16 vCPUs (Intel Xeon).", "Our DFT code, r²SCAN single point with band energies (14 atoms, 36 k-points, bands at 4 k-points): 14 s on 4 vCPUs (Intel Xeon).", "Our DFT code, r²SCAN DFPT Γ-point phonons, permittivity and Born charges with their ground state (14 atoms, 36 k-points, further k-points of its own for the field's response): 56 s on 16 vCPUs (Intel Xeon).", "pydefect, finite-size charge corrections, 27 runs: 2 to 3 s each on 4 vCPUs, summing to 60 s.", "Its runs, timed or not, include those on the perfect crystal, and any on an element, but not those behind its hull of competing phases."]}}